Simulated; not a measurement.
{"material": "amorphous SiO₂/largely crystalline HfO₂ with an oxide layer of 50% Mg and 50% Th", "family": "dipole layers between amorphous silica and largely crystalline hafnia", "design": {"dopant": "Th", "codopant": "Mg", "share": 50}, "added_cations_1e14_per_cm2": {"Mg": 3.63, "Th": 3.63}, "method": "Learned potentials made this structure. NEP89 quenched the two films, and PET-MAD relaxed them, and then, with every mass set to 25 u, melted the middle of the stack at 5000 K, held it at 3200 K for 4.5 ps, cooled it to 1400 K in 9 ps and then to 100 K, and relaxed it. r²SCAN at 500 eV (PAW, Γ point, dipole correction) then relaxed it for up to 12 steps, towards 0.12 eV/Å. Atoms tagged 0 stayed where the potentials put them, and those tagged 2 moved as one body. The undoped stacks' and crystalline oxides' values were calculated beforehand in the DFT code, with the same PAW files. A threshold shift is the vacuum step of a blank, which is the same stack with a layer of HfO₂, less this stack's.", "check_against_measurements": "This method missed its check: for six elements, differences between mean shifts were 0.32 V off, where 0.25 was allowed and predicting no change gives 0.44. That supports a large change's direction, and not its size. The other quantities are unchecked. No measured shift was compared for Th.", "limits": "There is no silicon channel, gate metal or fixed charge, and the layer was put at the interface by hand. The potentials have no explicit long-range electrostatics. PET-MAD's energies favour large dipoles more than r²SCAN's do, so it probably exaggerates differences between layers. The slab's free faces can set its gap. The melt's height is fixed by an assumed volume for each oxide, which the added thickness mostly repeats.", "note": "This is one small glass. Its step scatters from glass to glass by 0.6 to 1.2 V, depending on the layer, so only the mean of many is a prediction. A state's shares are as the DFT code divides it among the atoms, and another division would give other shares.", "zero_of_the_shifts": "The blank only adds HfO₂ to HfO₂, which should shift nothing, yet its vacuum step lies 0.26 ± 0.05 V from that of the stack with no layer, for an unknown cause. So the zero of these shifts is unsure by about that much, and those from the blank were mostly more negative than the measured ones.", "threshold_shift_of_all_cells_V": {"mean": -0.279, "standard_error": 0.066, "cells": 128, "mean_from_the_stack_with_no_layer": -0.014}, "r2SCAN": {"vacuum_step_hafnia_less_silica_eV": -2.283, "slab_gap_eV": 4.023, "highest_filled_state_shares": {"O": 0.96, "Si": 0.03, "Hf": 0.0, "Th": 0.0, "Mg": 0.01}, "lowest_empty_state_shares": {"O": 0.42, "Si": 0.0, "Hf": 0.56, "Th": 0.01, "Mg": 0.0}, "threshold_shift_V": 1.535, "largest_force_left_eV_per_angstrom": 0.105, "dopants": {"Mg": {"effective_coordination_number": 4.2, "oxygen_bond_angstrom": 2.031, "share_of_its_oxygens_on_Si": 0.5, "share_of_its_oxygens_on_Hf": 0.36}, "Th": {"effective_coordination_number": 5.71, "oxygen_bond_angstrom": 2.339, "share_of_its_oxygens_on_Si": 0.25, "share_of_its_oxygens_on_Hf": 0.6}}, "Si_O_Si_bridges": 45, "oxygens_on_one_Si": 7, "O_O_bonds": 0}, "structure_from_the_learned_potentials": {"cell_angstrom": [10.5, 10.5, 28.0], "elements": "O Si Si O Si Si O O O O O O O O Si Si O Si O O Si O Si O O O O O O O O O Si Si Si Si O Si O O O O O O O O O Si Si Si O O Si O Si Si Si O O Si O Si O O O O O O O O Si O O O O Hf O Hf Hf O O Hf O O Hf O O O O O O O O O Hf O O O O Hf Hf O Hf Hf Hf O O Hf O Hf O O Hf Hf Hf O Hf O Hf Hf O Hf O O O O O O O O O O O O Hf O O Hf O O Hf Hf O O O Th O Mg Mg O Mg O O O O O O O Mg O O Th Th Th", "tags": "00111101010010011110101010000111100000111001111110000100010111100000100121211221211121122222111212121221122221222221121211111112212111122221121211111111111111111111", "positions_angstrom": [[3.792, 8.636, 7.398], [7.759, 6.128, 5.664], [9.899, 0.991, 9.21], [6.182, 0.482, 9.933], [10.452, 8.741, 8.645], [1.852, 9.807, 10.746], [2.529, 9.743, 5.468], [4.002, 5.274, 9.583], [0.84, 8.974, 7.272], [9.65, 7.338, 8.731], [9.82, 1.981, 7.8], [0.315, 0.647, 5.78], [0.884, 8.748, 9.96], [5.934, 2.507, 5.374], [5.158, 8.145, 8.139], [5.736, 0.478, 11.461], [9.124, 9.853, 12.163], [3.161, 1.193, 8.848], [2.34, 2.755, 12.542], [5.305, 6.587, 7.756], [1.724, 9.772, 14.012], [7.894, 6.068, 7.276], [4.846, 5.413, 10.971], [7.062, 10.428, 5.328], [6.556, 3.006, 9.483], [6.581, 5.103, 5.216], [7.075, 1.338, 7.526], [5.059, 8.904, 5.091], [7.426, 7.683, 5.256], [5.088, 8.328, 9.721], [2.869, 8.55, 11.326], [7.021, 0.883, 12.423], [7.46, 4.165, 10.209], [0.003, 4.905, 5.803], [1.467, 10.311, 6.553], [2.9, 5.617, 5.598], [6.392, 8.9, 7.396], [5.436, 4.038, 5.682], [4.222, 4.163, 11.825], [4.659, 6.799, 11.784], [8.172, 3.793, 11.588], [0.161, 3.307, 5.65], [8.515, 2.015, 5.477], [6.393, 5.337, 10.558], [1.572, 10.277, 12.372], [0.778, 0.806, 10.102], [3.093, 2.525, 9.861], [8.682, 0.864, 11.946], [6.107, 1.61, 8.76], [7.073, 1.446, 5.908], [10.377, 5.223, 7.402], [4.625, 1.343, 8.106], [3.629, 8.592, 5.762], [8.674, 4.835, 9.371], [6.535, 8.962, 5.757], [9.963, 1.967, 6.18], [4.356, 5.309, 8.021], [9.422, 1.903, 12.993], [9.2, 5.596, 5.082], [3.509, 2.718, 11.433], [3.134, 10.468, 9.905], [4.426, 8.31, 11.208], [9.449, 10.014, 8.664], [1.372, 5.433, 5.13], [4.016, 4.548, 5.01], [2.956, 5.472, 7.223], [5.168, 4.098, 7.297], [2.117, 0.875, 7.627], [8.807, 1.411, 10.379], [3.246, 7.139, 5.19], [9.157, 5.873, 8.255], [4.593, 1.556, 11.844], [4.286, 7.422, 22.99], [2.463, 9.091, 17.321], [0.788, 10.236, 22.945], [6.071, 10.142, 18.815], [4.283, 9.203, 19.388], [0.788, 3.616, 21.455], [4.288, 8.868, 21.468], [7.831, 3.98, 15.697], [6.04, 5.031, 20.973], [2.58, 5.323, 18.914], [9.904, 6.532, 16.922], [2.082, 6.576, 16.781], [4.287, 3.615, 21.457], [7.766, 6.366, 18.565], [4.236, 3.028, 15.447], [6.04, 10.281, 20.983], [0.787, 4.982, 22.93], [7.785, 10.235, 22.944], [7.79, 4.982, 22.93], [2.538, 5.03, 20.974], [7.932, 3.854, 19.149], [9.734, 9.222, 17.239], [2.654, 10.382, 18.842], [7.785, 2.178, 22.986], [6.84, 1.442, 16.029], [7.785, 7.422, 22.988], [5.922, 3.652, 17.448], [6.036, 6.278, 22.56], [0.807, 7.986, 17.701], [4.285, 2.176, 22.988], [0.788, 8.869, 21.47], [0.748, 2.452, 17.924], [7.891, 2.646, 17.263], [2.538, 2.501, 21.172], [9.538, 7.755, 21.178], [7.787, 8.869, 21.469], [9.536, 10.282, 20.988], [6.04, 5.3, 18.687], [6.036, 7.755, 21.177], [2.537, 10.282, 20.985], [9.536, 6.276, 22.56], [9.536, 1.034, 22.569], [2.537, 6.277, 22.56], [0.84, 9.082, 19.366], [9.467, 5.307, 18.87], [0.787, 2.178, 22.984], [9.369, 10.462, 18.865], [6.037, 1.03, 22.567], [8.709, 6.69, 14.26], [5.676, 4.499, 15.345], [3.976, 5.614, 14.873], [4.607, 1.041, 18.426], [0.785, 3.844, 19.404], [4.278, 6.317, 18.6], [9.653, 1.418, 17.091], [9.536, 2.503, 21.174], [4.291, 10.234, 22.942], [2.188, 4.023, 17.256], [4.288, 4.981, 22.93], [8.303, 9.567, 14.94], [6.015, 6.124, 16.621], [9.93, 4.004, 17.27], [0.773, 5.181, 16.167], [9.538, 5.03, 20.972], [6.035, 2.502, 21.174], [7.786, 3.617, 21.455], [2.538, 7.756, 21.178], [4.043, 3.799, 19.231], [4.023, 2.677, 17.447], [2.537, 1.032, 22.568], [7.835, 9.126, 19.36], [0.787, 7.422, 22.989], [0.659, 1.025, 19.245], [4.087, 7.624, 15.933], [5.303, 9.494, 12.01], [2.902, 4.042, 14.005], [10.038, 10.429, 15.591], [0.798, 6.396, 19.052], [0.855, 1.583, 12.901], [6.055, 9.242, 17.003], [0.887, 4.448, 14.414], [1.159, 0.677, 14.674], [2.393, 1.431, 17.42], [7.632, 1.075, 18.673], [0.53, 8.745, 14.464], [3.194, 9.232, 14.479], [9.348, 8.474, 13.464], [5.966, 8.178, 14.746], [6.474, 4.602, 13.6], [6.258, 10.358, 14.725], [8.618, 4.383, 13.589], [7.848, 7.568, 16.217]]}, "structure_after_r2SCAN": {"cell_angstrom": [10.5, 10.5, 28.0], "elements": "O Si Si O Si Si O O O O O O O O Si Si O Si O O Si O Si O O O O O O O O O Si Si Si Si O Si O O O O O O O O O Si Si Si O O Si O Si Si Si O O Si O Si O O O O O O O O Si O O O O Hf O Hf Hf O O Hf O O Hf O O O O O O O O O Hf O O O O Hf Hf O Hf Hf Hf O O Hf O Hf O O Hf Hf Hf O Hf O Hf Hf O Hf O O O O O O O O O O O O Hf O O Hf O O Hf Hf O O O Th O Mg Mg O Mg O O O O O O O Mg O O Th Th Th", "tags": "00111101010010011110101010000111100000111001111110000100010111100000100121211221211121122222111212121221122221222221121211111112212111122221121211111111111111111111", "positions_angstrom": [[3.792, 8.636, 7.398], [7.759, 6.128, 5.664], [9.886, 0.972, 9.174], [6.199, 0.432, 9.859], [10.434, 8.732, 8.62], [1.823, 9.81, 10.688], [2.529, 9.743, 5.468], [4.001, 5.283, 9.583], [0.84, 8.974, 7.272], [9.632, 7.334, 8.742], [9.82, 1.981, 7.8], [0.315, 0.647, 5.78], [0.862, 8.733, 9.931], [5.934, 2.507, 5.374], [5.158, 8.145, 8.139], [5.709, 0.48, 11.36], [9.114, 9.798, 12.002], [3.16, 1.195, 8.819], [2.275, 2.661, 12.396], [5.305, 6.587, 7.756], [1.681, 9.741, 13.919], [7.894, 6.068, 7.276], [4.827, 5.404, 10.978], [7.062, 10.428, 5.328], [6.484, 3.008, 9.445], [6.581, 5.103, 5.216], [7.075, 1.338, 7.526], [5.059, 8.904, 5.091], [7.426, 7.683, 5.256], [5.097, 8.327, 9.718], [2.836, 8.525, 11.267], [6.993, 0.826, 12.333], [7.416, 4.144, 10.148], [0.003, 4.905, 5.803], [1.467, 10.311, 6.553], [2.9, 5.617, 5.598], [6.392, 8.9, 7.396], [5.436, 4.038, 5.682], [4.114, 4.169, 11.799], [4.646, 6.799, 11.772], [8.143, 3.634, 11.463], [0.161, 3.307, 5.65], [8.515, 2.015, 5.477], [6.378, 5.312, 10.575], [1.56, 10.265, 12.305], [0.756, 0.777, 10.075], [3.062, 2.555, 9.768], [8.641, 0.803, 11.858], [6.096, 1.601, 8.732], [7.073, 1.446, 5.908], [10.377, 5.223, 7.402], [4.625, 1.343, 8.106], [3.629, 8.592, 5.762], [8.645, 4.841, 9.362], [6.535, 8.962, 5.757], [9.963, 1.967, 6.18], [4.356, 5.309, 8.021], [9.36, 1.805, 12.952], [9.2, 5.596, 5.082], [3.468, 2.709, 11.332], [3.131, 10.484, 9.894], [4.388, 8.291, 11.171], [9.429, 10.002, 8.619], [1.372, 5.433, 5.13], [4.016, 4.548, 5.01], [2.956, 5.472, 7.223], [5.168, 4.098, 7.297], [2.117, 0.875, 7.627], [8.777, 1.382, 10.317], [3.246, 7.139, 5.19], [9.157, 5.873, 8.255], [4.61, 1.6, 11.722], [4.093, 7.249, 22.635], [2.272, 8.952, 17.001], [0.595, 10.063, 22.59], [5.881, 10.002, 18.484], [4.099, 9.033, 19.04], [0.595, 3.444, 21.1], [4.095, 8.695, 21.113], [7.649, 3.892, 15.472], [5.847, 4.858, 20.619], [2.401, 5.161, 18.57], [9.739, 6.378, 16.601], [1.928, 6.432, 16.49], [4.094, 3.443, 21.102], [7.616, 6.208, 18.276], [4.075, 2.911, 15.119], [5.847, 10.108, 20.629], [0.594, 4.809, 22.575], [7.592, 10.063, 22.59], [7.597, 4.81, 22.575], [2.345, 4.857, 20.619], [7.746, 3.693, 18.817], [9.545, 9.072, 16.913], [2.486, 10.235, 18.499], [7.592, 2.005, 22.631], [6.59, 1.319, 15.752], [7.592, 7.25, 22.634], [5.726, 3.517, 17.152], [5.844, 6.105, 22.205], [0.62, 7.845, 17.361], [4.092, 2.003, 22.633], [0.595, 8.697, 21.116], [0.566, 2.272, 17.568], [7.673, 2.476, 16.954], [2.345, 2.329, 20.818], [9.345, 7.582, 20.824], [7.594, 8.696, 21.114], [9.343, 10.109, 20.634], [5.89, 5.158, 18.37], [5.844, 7.582, 20.822], [2.344, 10.11, 20.631], [9.344, 6.104, 22.205], [9.343, 0.862, 22.214], [2.344, 6.105, 22.205], [0.639, 8.908, 19.03], [9.306, 5.134, 18.524], [0.594, 2.005, 22.63], [9.172, 10.302, 18.524], [5.844, 0.858, 22.212], [8.684, 6.585, 13.988], [5.527, 4.378, 15.055], [3.831, 5.517, 14.65], [4.426, 0.882, 18.094], [0.604, 3.66, 19.052], [4.097, 6.158, 18.267], [9.431, 1.262, 16.773], [9.343, 2.33, 20.82], [4.098, 10.061, 22.587], [2.032, 3.861, 16.907], [4.095, 4.809, 22.576], [8.119, 9.404, 14.66], [5.873, 5.995, 16.354], [9.786, 3.843, 16.913], [0.629, 5.037, 15.871], [9.345, 4.857, 20.618], [5.842, 2.33, 20.819], [7.593, 3.444, 21.101], [2.345, 7.583, 20.823], [3.842, 3.631, 18.899], [3.852, 2.53, 17.107], [2.344, 0.86, 22.213], [7.643, 8.961, 19.006], [0.594, 7.249, 22.634], [0.461, 0.856, 18.895], [3.959, 7.472, 15.758], [5.23, 9.524, 11.962], [2.796, 4.018, 13.746], [9.822, 10.338, 15.283], [0.618, 6.221, 18.719], [0.789, 1.54, 12.804], [5.844, 9.072, 16.698], [0.741, 4.37, 14.1], [1.044, 0.612, 14.582], [2.233, 1.284, 17.122], [7.437, 0.92, 18.379], [0.497, 8.661, 14.287], [3.187, 9.272, 14.368], [9.327, 8.357, 13.222], [5.82, 7.97, 14.481], [6.38, 4.563, 13.357], [6.018, 10.162, 14.457], [8.553, 4.278, 13.426], [7.706, 7.423, 15.89]]}, "run_times": ["melt and quench of 2 cells with the learned potential PET-MAD, 64 runs (164 atoms): 2,047 to 6,307 s each on 4 vCPUs (AMD EPYC, Intel Xeon).", "r²SCAN relaxation, 128 runs (164 atoms): 174 to 1,179 s each on 16 vCPUs (AMD EPYC, Intel Xeon).", "HSE06 single point, 4 runs (164 atoms): 700 to 747 s each on 16 vCPUs (AMD EPYC)."]}